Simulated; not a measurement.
{"formula": "Hf4CN", "space_group": "Imma", "property": "electric field gradients and quadrupole couplings", "method": {"name": "r²SCAN", "program": "dft", "known_error": "In our tests on 74 crystals, 83 quadrupole couplings of various elements lay typically 10% from the measured ones, and within 25% four times in five, though small ones can be far off."}, "notes": ["The gradients are for atoms at rest. Vzz is the tensor's principal value of largest size. A coupling is the size of eQVzz/h, for the isotope's tabulated quadrupole moment Q (Stone, IAEA, INDC(NDS)-0833, 2021). A site's number counts its element's sites in the structure's order.", "Spin–orbit coupling is left out, which can move the gradients at and beside Hf. In our tests it moved some heavy elements' by next to nothing, and Bi's in Bi₂Se₃ by over half."], "caution": "Some of these results are doubtful; see the notes after them.", "values": {"sites": {"Hf1": {"Vzz_1e21_V_per_m2": -11.2, "asymmetry": 0.46, "isotope": "177Hf", "quadrupole_coupling_size_MHz": 910, "highest_NQR_line_MHz": 191}, "Hf2": {"Vzz_1e21_V_per_m2": -9.74, "asymmetry": 0.98, "isotope": "177Hf", "quadrupole_coupling_size_MHz": 794, "highest_NQR_line_MHz": 153}, "C": {"Vzz_1e21_V_per_m2": -0.76, "asymmetry": 0.02}, "N": {"Vzz_1e21_V_per_m2": -0.91, "asymmetry": 0.03, "Vzz_axis": "at 41° to its shortest bond (to Hf)", "isotope": "14N", "quadrupole_coupling_size_MHz": 0.448, "highest_NQR_line_MHz": 0.339}}}, "structure": {"cell": {"a": 6.457, "b": 6.476, "c": 9.102}, "sites": [["Hf", "8h", 0, 0.0091, 0.2473], ["Hf", "8i", 0.2447, 0.25, 0.0031], ["C", "4a", 0, 0, 0], ["N", "4c", 0.25, 0.25, 0.25]], "relaxed_in": "r²SCAN", "starting_structure": "a calculated one from the Alexandria database"}, "ground_state": {"method": "r²SCAN", "program": "dft", "energy_above_hull_meV_per_atom": 52, "magnetic_order": "none"}, "notes_on_the_results": {"notes": ["Among the atoms of N, Vzz lies along 2 different directions.", "By Löwdin's projections, N's p orbital along the axis of Vzz holds 1.42 electrons, and the two across it 1.38 each on average. These counts move charge from anions to cations, so they compare only between sites with like neighbours, and to about 0.03 electron. In our tests an imbalance of under 0.2 electron followed the gradient poorly.", "At Hf1, Hf2 and C, a coarser mesh of k-points may change the gradient by up to a quarter, or by 0.04 × 10²¹ V/m² where it is small.", "Where the asymmetry is near 1, Vzz's sign and axis say little.", "The remaining notes are on the crystal's structure and ground state.", "Another structure of this formula, one from Alexandria in space group I4_1md, lies 14 meV per atom below the crystal."]}, "run_times": {"this_property": ["r²SCAN single point with electric field gradients, 2 runs (12 atoms): 14 s (8×8×8 k-mesh) and 22 s (10×10×10 k-mesh) on 16 vCPUs (AMD EPYC).", "r²SCAN single point (12 atoms, 480 k-points): 74 s on 16 vCPUs (AMD EPYC).", "Together these used 29 vCPU-minutes."]}}